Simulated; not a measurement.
{"formula": "La2YGa", "space_group": "Cmcm", "property": "magnetic moments under pressure", "method": {"name": "r²SCAN, from cells of slightly less and more volume with the shape and atoms relaxed, at 0 K", "program": "dft", "known_error": "In our tests of r²SCAN on three strongly magnetic metals, the net moment's fall with pressure was within 12% of the measured one in two of them, but three times too small in YFe₂, and in 29 crystals whose d ln m/d ln V was 1 or more, another meta-GGA found no magnetic order in half, and typically differed by a factor of two in the rest."}, "notes": ["The remaining notes are on the crystal's structure and ground state.", "r²SCAN can give a metal moments that are too large, or that the real one lacks, and can choose the wrong order."], "structure": {"cell": {"a": 4.291, "b": 12.515, "c": 9.583}, "sites": [["La", "8f", 0, 0.1414, 0.0649], ["Y", "4c", 0, 0.4265, 0.25], ["Ga", "4c", 0, 0.7623, 0.25]], "relaxed_in": "r²SCAN", "starting_structure": "a calculated one from the Alexandria database"}, "values": {"log_moment_slope_with_log_volume": 1.29, "hydrostatic_bulk_modulus_GPa": 32.5}, "ground_state": {"method": "r²SCAN", "program": "dft", "energy_above_hull_meV_per_atom": 77, "magnetic_order": "ferromagnetic", "kind_of_order_is_decided_in_this_method": false}, "notes_on_the_results": {"notes": ["With 2% less and more volume (steps of 0.02 in ln V), and the shape and atoms relaxed, in the same magnetic order, the pressure changes by +0.67 and −0.63 GPa, which is a bulk modulus of 32.5 GPa. Each 1% of volume changes a by 0.19%, b by 0.56% and c by 0.25%.", "The integral of the spin density's size, which is 0.29 μB per atom, changes by −2.56% when squeezed and by +2.58% when stretched, so d ln m/d ln V is 1.29. The net moment changes by +0.003 and −0.009 μB per formula unit."]}, "run_times": {"this_property": ["r²SCAN relaxation in a fixed cell, 8 runs (8 atoms, 400 k-points, spin-polarised): from 28 s (1 step) to 1.8 min (3 steps) on 16 vCPUs (Intel Xeon), summing to 9.1 min."]}}